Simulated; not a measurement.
{"material": "ZrO2 with Y on 6.25% of the cation sites and Cl on 3.12% of the anion sites, stress-free", "series": ["ZrO2 with 2 Y on cation sites and 2 X on anion sites, in a cell of 32 formula units, stress-free: the element X changes", "Fluorite oxides with 2 Y on cation sites and 2 Cl on anion sites, in a cell of 32 formula units, stress-free: the host changes", "ZrO2 with 2 X on cation sites and 2 Cl on anion sites, in a cell of 32 formula units, stress-free: the element X changes", "ZrO2 with n Y on cation sites and n Cl on anion sites, in a cell of 32 formula units, stress-free: the number n changes"], "method": "Plane-wave PAW DFT in our DFT code, with static nuclei, in a neutral periodic cell of 32 formula units, Zr30Y2O62Cl2. Structures were searched with the learned potential PET-MAD, which also proposed the steps, and relaxed on r²SCAN+rVV10's forces at the k-point (¼, ¼, ¼). Values in r²SCAN, PBEsol and LDA are each relaxed again in that functional, on its own lattice, and HSE06's are single points on the r²SCAN+rVV10 structures. Energies, gaps and charges are taken on four k-points that include Γ, after a search for lower electronic states, which also tries spin in the main method, and in the others if the gap is narrow. A gap is between the last filled and the first empty level there, a defect's included. The smooth cutoff is centred at 570 eV, or 510 eV in HSE06. The cell's edges are free and its angles held, but for the monoclinic phase's own. The polar phase's long axis is a, its polar and spacer layers alternate along b, and its polar axis is c. Space groups are those of the pure oxides. Each phase was tested for a plateau by relaxing its atoms further, towards 0.001 eV/Å, and then its cell if they moved, and any fall of over 0.5 meV per formula unit was kept. The cations are in one fixed quasi-random arrangement. Coordinations are Hoppe's effective ones, with their weighted bond lengths. PET-MAD tried each compensating vacancy or guest anion on each site in turn, separately in each stress-free phase. The search for the tetragonal phase leans against forms in which Hf and Zr lose their eighth bond, and of two searches for a sevenfold phase, one that keeps it whole is preferred to one that half collapses. Two cells' levels are lined up by the mean electrostatic potential at their O atoms. There is no vibrational, surface or interface energy.", "known_errors": ["The checks against measurements give mean differences, for r²SCAN+rVV10 unless another method is named. Our marks were set beforehand. A value's is in brackets, and changes between compositions or stresses have to be within 50% of their size, with 80% going the right way.", "The polar phase's lattice constants, against measured ones of HfO2 with Ce, Y or Zr and of ZrO2: 0.6% off on 16 values (mark 1%). This met our marks.", "The HSE06 gap, against a film of Hf0.5Zr0.5O2: 6% too high on 1 value (mark 10%). This met our marks.", "The tetragonal phase's energy over the monoclinic's at 0 K, against the heats of that change in hot HfO2 and ZrO2: 28% too high on 2 values (mark 30%); the change is 98% off. This missed our marks.", "Whether the dopants with which one lab found a high remanent polarisation (Y, La, Sr, Ba, Nd, Sm and Er) favour polar over monoclinic HfO2, at 6.25%, more than those with a low one (Al, Ga, In, Mg, Co and Ni): 42 of 42 pairs go the right way. This met our marks. The order within either group wasn't tested.", "Which way HfO2's phases move with more Y, Sr, Ba, Mg or Ce, against experiment: 5 of 6 go the right way. This met our marks. The wrong one is Mg's.", "Other dopants weren't checked, nor the effects of vacancies or strain.", "VASP's r²SCAN+rVV10 differs by 6% on 23 energies (of 36 meV per formula unit on average).", "In undoped crystals, on 33 energies (of 47 meV per formula unit on average), the differences from the RPA are 6% for r²SCAN+rVV10, 33% for r²SCAN, 13% for PBEsol, 35% for LDA and 50% for HSE06.", "A doped cell's stress-free phases are searched twice, the second time harder. So a lower form may remain.", "Another quasi-random arrangement of the dopants changed 84 energies between phases by 24% on average, and 28 meV per formula unit at most."], "doubts": ["Some of these results are doubtful; see the notes after them."], "energy_over_the_polar_phase_meV_per_formula_unit": {"monoclinic (P2₁/c)": {"r²SCAN+rVV10": -42.1, "r²SCAN": -53.4, "PBEsol": -56.1, "LDA": -46.3, "HSE06": -62.4, "methods_agree_on_the_sign": "yes"}, "antipolar orthorhombic (Pbca)": {"r²SCAN+rVV10": -16.4, "r²SCAN": -12.9, "PBEsol": -14.1, "LDA": -16.3, "HSE06": -10.6, "methods_agree_on_the_sign": "yes"}, "tetragonal (P4₂/nmc)": {"r²SCAN+rVV10": 30.9, "r²SCAN": 28.5, "PBEsol": 27.3, "LDA": 20.8, "HSE06": 29.1, "methods_agree_on_the_sign": "yes"}, "non-polar orthorhombic (Pbcn)": {"r²SCAN+rVV10": 81.6, "r²SCAN": 44.8, "PBEsol": 79.3, "HSE06": 18.3, "methods_agree_on_the_sign": "yes among these, but there is no value in LDA"}}, "lowest_of_these": {"r²SCAN+rVV10": "monoclinic", "r²SCAN": "monoclinic", "PBEsol": "monoclinic", "LDA": "monoclinic", "HSE06": "monoclinic"}, "r²SCAN+rVV10_over_the_polar_phase_in_two_other_quasi_random_arrangements_searched_once_meV_per_formula_unit": [{"monoclinic": -33.3, "antipolar": -17.8, "tetragonal": 33.2}, {"monoclinic": -36.8, "antipolar": -16.1, "tetragonal": 15.1}], "changes": {"from": "ZrO2, stress-free", "the monoclinic (P2₁/c) phase's energy over the polar phase's, in meV per formula unit": {"r²SCAN+rVV10": -7.9, "r²SCAN": -3.0, "PBEsol": -3.4, "LDA": -6.8, "HSE06": 0.3, "methods_agree_on_the_sign": "too close to tell"}, "the antipolar orthorhombic (Pbca) phase's energy over the polar phase's, in meV per formula unit": {"r²SCAN+rVV10": -2.6, "r²SCAN": -2.9, "PBEsol": -2.9, "LDA": -3.1, "HSE06": -3.2, "methods_agree_on_the_sign": "yes"}, "the tetragonal (P4₂/nmc) phase's energy over the polar phase's, in meV per formula unit": {"r²SCAN+rVV10": 4.1, "r²SCAN": -1.9, "PBEsol": 1.3, "LDA": 10.7, "HSE06": -2.6, "methods_agree_on_the_sign": "no"}, "the polar phase's gap, in eV": {"r²SCAN+rVV10": -0.11, "r²SCAN": -0.1, "PBEsol": -0.1, "LDA": -0.12, "HSE06": -0.13, "methods_agree_on_the_sign": "yes"}, "the polar phase's last filled and first empty levels, in eV": {"HSE06": [-0.02, -0.14]}}, "phases": {"polar orthorhombic (Pca2₁)": {"search": "PET-MAD relaxed 171 starts, of which 171 kept this phase, and r²SCAN+rVV10 refined 18.", "r²SCAN+rVV10": {"a_b_c_A": [5.313, 5.113, 5.123], "volume_per_cation_site_A3": 34.79, "by_element": {"Y": {"coordination": 6.5, "bond_A": 2.28, "bader_charge_e": 2.24}, "Zr": {"coordination": 6.6, "bond_A": 2.151, "bader_charge_e": 2.68}, "O": {"coordination": 3.4, "bond_A": 2.153, "bader_charge_e": -1.35}, "Cl": {"coordination": 3.1, "bond_A": 2.521, "bader_charge_e": -0.7}}, "mean_anion_shifts_from_fluorite_A": {"tetragonal_along_a": 0.362, "polar_along_c": 0.303, "antipolar_along_c": 0.306}, "rms_shift_from_the_pure_phase_A": 0.14}, "r²SCAN": {"a_b_c_A": [5.33, 5.125, 5.14]}, "PBEsol": {"a_b_c_A": [5.297, 5.101, 5.109]}, "LDA": {"a_b_c_A": [5.254, 5.065, 5.066]}, "gap_eV": {"r²SCAN+rVV10": 4.29, "r²SCAN": 4.3, "PBEsol": 3.77, "LDA": 3.78, "HSE06": 5.39}, "lowest_sites_found": [{"what": "Cl", "bonded_sites": ["Y", "Zr", "Zr"], "nearest_dopant_A": 2.2}, {"what": "Cl", "bonded_sites": ["Zr", "Zr", "Zr"], "nearest_dopant_A": 3.6}]}, "monoclinic (P2₁/c)": {"search": "PET-MAD relaxed 171 starts, of which 171 kept this phase, and r²SCAN+rVV10 refined 18.", "r²SCAN+rVV10": {"a_b_c_A": [5.271, 5.155, 5.3], "angles_deg": [90.0, 90.0, 98.8], "volume_per_cation_site_A3": 35.58, "by_element": {"Y": {"coordination": 6.5, "bond_A": 2.28, "bader_charge_e": 2.24}, "Zr": {"coordination": 6.6, "bond_A": 2.147, "bader_charge_e": 2.67}, "O": {"coordination": 3.4, "bond_A": 2.151, "bader_charge_e": -1.34}, "Cl": {"coordination": 3.6, "bond_A": 2.61, "bader_charge_e": -0.71}}}, "r²SCAN": {"a_b_c_A": [5.306, 5.181, 5.302], "angles_deg": [90.0, 90.0, 99.1]}, "PBEsol": {"a_b_c_A": [5.275, 5.153, 5.282], "angles_deg": [90.0, 90.0, 99.3]}, "LDA": {"a_b_c_A": [5.219, 5.108, 5.248], "angles_deg": [90.0, 90.0, 99.1]}, "gap_eV": {"r²SCAN+rVV10": 4.14, "r²SCAN": 4.11, "PBEsol": 3.58, "LDA": 3.61, "HSE06": 5.22}, "last_filled_and_first_empty_levels'_shifts_from_the_polar_phase_eV": {"HSE06": [0.0, -0.18]}, "lowest_sites_found": [{"what": "Cl", "bonded_sites": ["Y", "Zr", "Zr"], "nearest_dopant_A": 2.1}, {"what": "Cl", "bonded_sites": ["Zr", "Zr", "Zr"], "nearest_dopant_A": 3.6}]}, "antipolar orthorhombic (Pbca)": {"search": "PET-MAD relaxed 171 starts, of which 171 kept this phase, and r²SCAN+rVV10 refined 18.", "r²SCAN+rVV10": {"a_b_c_A": [5.304, 5.084, 5.126], "volume_per_cation_site_A3": 34.56, "by_element": {"Y": {"coordination": 6.6, "bond_A": 2.283, "bader_charge_e": 2.24}, "Zr": {"coordination": 6.7, "bond_A": 2.154, "bader_charge_e": 2.68}, "O": {"coordination": 3.4, "bond_A": 2.156, "bader_charge_e": -1.35}, "Cl": {"coordination": 3.2, "bond_A": 2.524, "bader_charge_e": -0.7}}}, "r²SCAN": {"a_b_c_A": [5.312, 5.099, 5.142]}, "PBEsol": {"a_b_c_A": [5.29, 5.072, 5.113]}, "LDA": {"a_b_c_A": [5.252, 5.034, 5.071]}, "gap_eV": {"r²SCAN+rVV10": 4.22, "r²SCAN": 4.21, "PBEsol": 3.69, "LDA": 3.7, "HSE06": 5.32}, "last_filled_and_first_empty_levels'_shifts_from_the_polar_phase_eV": {"HSE06": [-0.06, -0.14]}, "lowest_sites_found": [{"what": "Cl", "bonded_sites": ["Y", "Zr", "Zr"], "nearest_dopant_A": 2.2}, {"what": "Cl", "bonded_sites": ["Zr", "Zr", "Zr"], "nearest_dopant_A": 3.6}]}, "tetragonal (P4₂/nmc)": {"search": "PET-MAD relaxed 211 starts, of which 209 kept this phase, and r²SCAN+rVV10 refined 18.", "r²SCAN+rVV10": {"a_b_c_A": [5.273, 5.136, 5.154], "volume_per_cation_site_A3": 34.9, "by_element": {"Y": {"coordination": 7.2, "bond_A": 2.293, "bader_charge_e": 2.25}, "Zr": {"coordination": 6.2, "bond_A": 2.142, "bader_charge_e": 2.68}, "O": {"coordination": 3.2, "bond_A": 2.148, "bader_charge_e": -1.35}, "Cl": {"coordination": 3.9, "bond_A": 2.633, "bader_charge_e": -0.69}}, "rms_shift_from_the_pure_phase_A": 0.26, "share_of_Hf_and_Zr_with_eight_bonds_of_those_that_vacancies_allow": 0.77}, "r²SCAN": {"a_b_c_A": [5.312, 5.154, 5.17]}, "PBEsol": {"a_b_c_A": [5.25, 5.123, 5.142]}, "LDA": {"a_b_c_A": [5.179, 5.085, 5.104]}, "gap_eV": {"r²SCAN+rVV10": 4.08, "r²SCAN": 4.15, "PBEsol": 3.54, "LDA": 3.48, "HSE06": 5.16}, "last_filled_and_first_empty_levels'_shifts_from_the_polar_phase_eV": {"HSE06": [0.32, 0.09]}, "lowest_sites_found": [{"what": "Cl", "bonded_sites": ["Zr", "Zr", "Zr", "Zr"], "nearest_dopant_A": 4.1}, {"what": "Cl", "bonded_sites": ["Zr", "Zr", "Zr", "Zr"], "nearest_dopant_A": 5.5}]}, "non-polar orthorhombic (Pbcn)": {"search": "PET-MAD relaxed 219 starts, of which 179 kept this phase, and r²SCAN+rVV10 refined 18.", "r²SCAN+rVV10": {"a_b_c_A": [5.675, 5.062, 5.242], "volume_per_cation_site_A3": 37.65, "by_element": {"Y": {"coordination": 5.7, "bond_A": 2.241, "bader_charge_e": 2.24}, "Zr": {"coordination": 5.6, "bond_A": 2.097, "bader_charge_e": 2.69}, "O": {"coordination": 2.9, "bond_A": 2.103, "bader_charge_e": -1.35}, "Cl": {"coordination": 3.5, "bond_A": 2.622, "bader_charge_e": -0.71}}}, "r²SCAN": {"a_b_c_A": [5.746, 5.047, 5.274]}, "PBEsol": {"a_b_c_A": [5.685, 5.044, 5.235]}, "gap_eV": {"r²SCAN+rVV10": 4.66, "r²SCAN": 4.69, "PBEsol": 4.15, "HSE06": 5.78}, "last_filled_and_first_empty_levels'_shifts_from_the_polar_phase_eV": {"HSE06": [-0.24, 0.14]}, "lowest_sites_found": [{"what": "Cl", "bonded_sites": ["Zr", "Zr", "Zr"], "nearest_dopant_A": 4.7}, {"what": "Cl", "bonded_sites": ["Y", "Zr", "Zr"], "nearest_dopant_A": 2.1}]}}, "r²SCAN+rVV10_structure_of_the_polar_phase": {"cell_A": [[10.626, 0.0, 0.0], [0.0, 10.226, 0.0], [0.0, 0.0, 10.246]], "fractional_positions": {"Y": "0.0113 0.0066 0.9963; 0.2620 0.5149 0.2612", "Zr": "0.0180 0.0017 0.5002; 0.9673 0.2087 0.2556; 0.9883 0.2323 0.7327; 0.0287 0.5575 0.9916; 0.0186 0.5050 0.4984; 0.9865 0.7440 0.2554; 0.9808 0.7430 0.7409; 0.2324 0.0105 0.2496; 0.2368 0.0095 0.7520; 0.2627 0.2454 0.9983; 0.2651 0.2425 0.5017; 0.2369 0.5091 0.7497; 0.2757 0.7500 0.9991; 0.2662 0.7452 0.5048; 0.5084 0.0080 0.9991; 0.5151 0.0099 0.5031; 0.4773 0.2407 0.2490; 0.4830 0.2433 0.7514; 0.5176 0.5098 0.0001; 0.5179 0.5096 0.5016; 0.4902 0.7456 0.2550; 0.4871 0.7391 0.7492; 0.7260 0.0007 0.2507; 0.7335 0.0070 0.7507; 0.7422 0.2307 0.0068; 0.7625 0.2415 0.5013; 0.7350 0.5045 0.2499; 0.7359 0.5049 0.7477; 0.7653 0.7415 0.9991; 0.7656 0.7372 0.4977", "O": "0.1270 0.1510 0.1274; 0.1116 0.1411 0.3767; 0.1345 0.1403 0.6204; 0.1206 0.1516 0.8647; 0.1855 0.4113 0.4503; 0.0654 0.4090 0.6868; 0.1853 0.4270 0.9385; 0.1347 0.6633 0.1205; 0.1200 0.6507 0.3795; 0.1335 0.6404 0.6242; 0.1297 0.6627 0.8637; 0.0631 0.9166 0.2008; 0.1872 0.9126 0.4372; 0.0673 0.9108 0.6831; 0.1950 0.9144 0.9310; 0.3771 0.1024 0.1228; 0.3627 0.1116 0.3749; 0.3852 0.1089 0.6257; 0.3654 0.1089 0.8749; 0.3175 0.3327 0.1726; 0.4278 0.3499 0.4222; 0.3168 0.3392 0.6832; 0.4326 0.3424 0.9286; 0.3975 0.6184 0.1248; 0.3806 0.6206 0.3885; 0.3851 0.6051 0.6301; 0.3713 0.6070 0.8768; 0.3189 0.8442 0.1818; 0.4330 0.8497 0.4291; 0.3190 0.8406 0.6823; 0.4403 0.8403 0.9260; 0.6194 0.1398 0.1289; 0.6128 0.1423 0.3782; 0.6354 0.1436 0.6296; 0.6080 0.1398 0.8779; 0.5642 0.4082 0.1787; 0.6821 0.4091 0.4327; 0.5673 0.4083 0.6791; 0.6842 0.4044 0.9290; 0.6403 0.6391 0.1256; 0.6207 0.6415 0.3750; 0.6350 0.6424 0.6253; 0.6205 0.6419 0.8749; 0.5660 0.9069 0.1750; 0.6803 0.9039 0.4285; 0.5668 0.9088 0.6803; 0.6868 0.9123 0.9329; 0.8627 0.0977 0.1265; 0.8612 0.0941 0.3781; 0.8836 0.0998 0.6214; 0.8556 0.1173 0.8692; 0.8043 0.3278 0.1926; 0.9319 0.3285 0.4415; 0.8173 0.3378 0.6821; 0.8860 0.6133 0.1210; 0.8673 0.6026 0.3730; 0.8828 0.6037 0.6211; 0.8707 0.5993 0.8687; 0.8153 0.8384 0.1837; 0.9337 0.8342 0.4377; 0.8151 0.8396 0.6789; 0.9345 0.8215 0.9269", "Cl": "0.0457 0.4278 0.2114; 0.9489 0.3349 0.9581"}}, "notes_on_the_results": {"doubts": ["In LDA, the Pbcn phase relaxed to a structure nearer to the tetragonal phase. It ended 0.26 Å rms from the pure tetragonal phase, with 0 atoms over 0.7 Å from its sites, and 11% of the way to the antipolar phase."]}, "run_times": ["one phase's search with PET-MAD, and its r²SCAN+rVV10 relaxations in our DFT code, 20 runs (96 atoms): 689 to 4,942 s each on 8 vCPUs (AMD EPYC 9755, Intel Xeon, Intel Xeon 6975P-C).", "tighter r²SCAN+rVV10 relaxations of the phases in our DFT code, 13 runs (96 atoms): 52 to 78 s each on 8 vCPUs (AMD EPYC 9755).", "r²SCAN+rVV10 single points in our DFT code, with a search for lower electronic states and Bader charges (96 atoms): 1,047 s on 8 vCPUs (AMD EPYC).", "the phases, bands and saddle relaxed again in r²SCAN, in our DFT code, with steps from PET-MAD (96 atoms): 1,275 s on 8 vCPUs (AMD EPYC).", "tighter r²SCAN relaxations of the phases in our DFT code (96 atoms): 314 s on 8 vCPUs (AMD EPYC).", "r²SCAN single points in our DFT code, with a search for lower electronic states (96 atoms): 540 s on 8 vCPUs (AMD EPYC).", "the phases, bands and saddle relaxed again in PBEsol, in our DFT code, with steps from PET-MAD (96 atoms): 1,638 s on 8 vCPUs (AMD EPYC).", "tighter PBEsol relaxations of the phases in our DFT code (96 atoms): 163 s on 8 vCPUs (AMD EPYC).", "PBEsol single points in our DFT code, with a search for lower electronic states (96 atoms): 134 s on 8 vCPUs (AMD EPYC).", "the phases, bands and saddle relaxed again in LDA, in our DFT code, with steps from PET-MAD (96 atoms): 2,007 s on 8 vCPUs (AMD EPYC).", "tighter LDA relaxations of the phases in our DFT code (96 atoms): 108 s on 8 vCPUs (AMD EPYC).", "LDA single points in our DFT code, with a search for lower electronic states (96 atoms): 101 s on 8 vCPUs (AMD EPYC).", "HSE06 single points in our DFT code, with a search for lower electronic states, 3 runs (96 atoms): 19 to 86 s each on one H100.", "r²SCAN+rVV10 single points in our DFT code, with a search for lower electronic states, 3 runs (96 atoms): 152 to 223 s each on 8 vCPUs (AMD EPYC 9755)."]}